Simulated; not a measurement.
{"formula": "Sr8Bi4OF2", "space_group": "I4/mmm", "property": "relaxed structure and formation energy", "method": {"name": "r²SCAN+rVV10", "program": "our DFT code", "known_error": "On compounds with a large volume per atom in our tests, it missed measured formation enthalpies by 0.06 eV per atom and volumes by 1.7% on average. Its competing phases and elements may have used any of our builds. Put on one zero, their energies agreed within 0.13 meV per atom in nine of ten, but about one magnetic run in fifty ended in another state."}, "notes": ["A learned potential took the relaxation's first steps, and DFT finished it. No distortion of lower symmetry was looked for, except any that an order of spins or orbitals brings, so the crystal may be unstable against one.", "The values with spin–orbit coupling rest on a further run, with no atom moved. All the others leave it out. In our tests on six compounds, our DFT code and VASP differed by 0.01 eV per atom on average in the coupling's effect on the formation energy.", "The hull is built from a list of measured and predicted phases of these elements, in the same method. Most of those were relaxed by a learned potential and then loosely by DFT, which in a few left the potential's cell as it was.", "Without spin–orbit coupling, which lowers free atoms of Tl, Pb, Bi and Po, the cohesive energy is too high.", "A label such as Sr1 counts that element's sites, in the structure's order.", "Our list of phases has no other structure of this formula, so none was compared.", "Without spin–orbit coupling, the gap in r²SCAN+rVV10 of a compound of Pb, Bi or Po can be far wider than the real one, as it is in PbTe and Bi₂Te₃.", "With spin–orbit coupling a gap in r²SCAN+rVV10 is usually too narrow, so it needn't be nearer the real one than the gap without."], "values": {"formation_energy_eV_per_atom": -2.034, "energy_above_hull_meV_per_atom": 18, "cohesive_energy_eV_per_atom": 4.06, "band_gap_eV": 1.24, "gap_is_direct": true, "least_direct_gap_eV": 1.24, "density_g_per_cm3": 5.95, "volume_Å3_per_atom": 29.59, "magnetic_order": "none", "formation_energy_with_spin_orbit_eV_per_atom": -2.015, "band_gap_with_spin_orbit_eV": 0.73, "least_direct_gap_with_spin_orbit_eV": 0.73, "dimensions_of_bonding": 3, "is_polar": false, "nearest_neighbours_Å": {"Sr–O": 2.48, "Sr–F": 2.49, "Sr–Bi": 3.36, "Bi–F": 3.38}, "neighbours": {"Sr1": "2 O at 2.48 Å (180° apart) and 4 Bi at 3.47 Å", "Sr2": "4 F at 2.59 Å, 4 Sr at 3.50 Å and 4 Bi at 3.60 Å", "Sr3": "1 O at 2.98 Å and 5 Bi (1 at 3.45 and 4 at 3.55 Å)", "Sr4": "1 F at 2.49 Å and 5 Bi (1 at 3.36 and 4 at 3.56 Å)", "Bi1": "1 F at 3.38 Å and 9 Sr (1 at 3.45, 4 at 3.56 and 4 at 3.60 Å) [4 more F at 3.96 Å]", "Bi2": "9 Sr (1 at 3.36, 4 at 3.47 and 4 at 3.55 Å)", "O": "6 Sr (4 at 2.48 and 2 at 2.98 Å) [OSr₆ octahedron, uneven bonds]", "F": "5 Sr (1 at 2.49 and 4 at 2.59 Å) and 1 Bi at 3.38 Å [FSr₅ square pyramid]"}, "lowest_mixture_of_other_formulas": [{"formula": "Sr4Bi2O", "space_group": "I4mm", "share_of_atoms": 0.467, "formation_energy_eV_per_atom": -1.739, "structure_is_from": "the Materials Project"}, {"formula": "Sr5Bi3F", "space_group": "I4/mcm", "share_of_atoms": 0.4, "formation_energy_eV_per_atom": -1.673, "structure_is_by_analogy": true}, {"formula": "SrF2", "space_group": "Fm-3m", "share_of_atoms": 0.133, "formation_energy_eV_per_atom": -4.284, "structure_is_from": "the Materials Project"}], "energy_above_that_mixture_meV_per_atom": 18}, "structure": {"cell": {"a": 4.954, "c": 36.17}, "sites": [["Sr", "4c", 0, 0.5, 0], ["Sr", "4d", 0, 0.5, 0.25], ["Sr", "4e", 0, 0, 0.0823], ["Sr", "4e", 0, 0, 0.34], ["Bi", "4e", 0, 0, 0.1778], ["Bi", "4e", 0, 0, 0.4328], ["O", "2a", 0, 0, 0], ["F", "4e", 0, 0, 0.2711]], "relaxed_in": "r²SCAN+rVV10", "before_relaxation": {"source": "a calculated one, made by putting other elements into a structure from the Materials Project or the Crystallography Open Database and relaxing it with the learned potential PET-OMat", "space_group": "I4/mmm", "cell": {"a": 5.023, "c": 36.635}, "sites": [["Sr", "4c", 0, 0.5, 0], ["Sr", "4d", 0, 0.5, 0.25], ["Sr", "4e", 0, 0, 0.0824], ["Sr", "4e", 0, 0, 0.3403], ["Bi", "4e", 0, 0, 0.1774], ["Bi", "4e", 0, 0, 0.4329], ["O", "2a", 0, 0, 0], ["F", "4e", 0, 0, 0.271]]}}, "notes_on_the_results": {"notes": ["Through its 0 to 2 O and 0 to 4 F, each Sr shares edges with 0 to 4 Sr, and corners with 4 to 10 Sr (Sr–O/F–Sr 90 to 180°). That count leaves out Bi.", "The formation energy is relative to fcc Sr (ferromagnetic in r²SCAN+rVV10, unlike the real metal; the moments lower that metal by about 8 meV per Sr atom), rhombohedral Bi, O₂ molecules and F₂ molecules.", "No moments survive from a start with parallel spins.", "The band gap is direct, at the zone-boundary point k = (0, 0, 1). Here k is in the reciprocal axes of the conventional cell."]}, "run_times": {"relaxation_and_ground_state": ["The learned potential PET-MAD, first guess at the structure, which DFT may not use (15 atoms): 17 s on 4 vCPUs (AMD EPYC).", "Our DFT code, r²SCAN+rVV10 single point, 3 runs (15 atoms): from 10 s (25 k-points) to 17 s (81 k-points) on 4 vCPUs (AMD EPYC), summing to 43 s.", "Our DFT code, r²SCAN+rVV10 relaxation (15 atoms, 25 k-points, 5 steps): 17 s on 4 vCPUs (AMD EPYC).", "Our DFT code, r²SCAN+rVV10 single point with band energies (15 atoms, 25 k-points, bands at 31 k-points): 11 s on 16 vCPUs (AMD EPYC).", "Our DFT code, r²SCAN+rVV10 single point with band energies (15 atoms, 25 k-points, bands at 3 k-points): 11 s on 4 vCPUs (AMD EPYC).", "Our DFT code, r²SCAN+rVV10+SOC single point with band energies, 2 runs (15 atoms, 25 k-points): 13 s (bands at 7 k-points) and 17 s (with a search for the band edges over many further k-points) on 16 vCPUs (AMD EPYC).", "Together these used 17 vCPU-minutes."]}}